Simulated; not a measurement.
{"formula": "RbMgF3", "space_group": "P6_3/mmc", "property": "dielectric response", "method": {"name": "r²SCAN perturbation theory, at 0 K", "program": "dft", "known_error": "In our tests against measurements, in r²SCAN, electronic permittivities of main-group and closed-shell compounds were typically 4% too high (65 crystals), and static ones under 20 were 4% off (85, mostly measured at room temperature)."}, "notes": ["The indices and the reflectance, at normal incidence, hold well below the gap and above the vibrations, and the polarisability is by Clausius and Mossotti's relation. A single permittivity is a mean over directions, and the single index and the reflectance follow from the mean electronic permittivity. The principal indices are listed lowest first, and the birefringence is their spread.", "Tensors have x along a and y in the plane of a and b, and a Born tensor is that of the atom at its site's listed position, with a row for each direction of the field. An element's sites are numbered in the structure's order.", "The listed frequencies are harmonic, at Γ and transverse, with each degenerate set given once. Stability away from Γ wasn't calculated.", "The remaining notes are on the crystal's structure and ground state.", "The gap of a halide in r²SCAN is typically 25 to 35% too narrow, by our tests."], "structure": {"cell": {"a": 5.827, "c": 14.191}, "sites": [["Rb", "2b", 0, 0, 0.25], ["Rb", "4f", "1/3", "2/3", 0.0977], ["Mg", "2a", 0, 0, 0], ["Mg", "4f", "1/3", "2/3", 0.6528], ["F", "6h", 0.5202, 0.0404, 0.25], ["F", "12k", 0.1659, 0.3318, 0.5797]], "relaxed_in": "r²SCAN", "starting_structure": "a calculated one from the Materials Project"}, "values": {"static_permittivity": 5.77, "electronic_permittivity": 2.09, "ionic_permittivity": 3.68, "refractive_index": 1.45, "principal_refractive_indices": [1.446, 1.448, 1.448], "birefringence": 0.002, "reflectance_below_the_gap": 0.033, "electronic_polarisability_Å3_per_formula_unit": 4.44, "static_permittivity_tensor": [[5.65, 0, 0], [0, 5.65, 0], [0, 0, 6.03]], "electronic_permittivity_tensor": [[2.1, 0, 0], [0, 2.1, 0], [0, 0, 2.09]], "born_charges_e": [{"site": "Rb1", "mean": 1.24, "tensor": [[1.26, 0, 0], [0, 1.26, 0], [0, 0, 1.2]]}, {"site": "Rb2", "mean": 1.24}, {"site": "Mg1", "mean": 2.06, "tensor": [[2.06, 0, 0], [0, 2.06, 0], [0, 0, 2.07]]}, {"site": "Mg2", "mean": 2.0, "tensor": [[1.98, 0, 0], [0, 1.98, 0], [0, 0, 2.03]]}, {"site": "F1", "mean": -1.08, "tensor": [[-1.01, 0, 0], [0, -1.12, 0], [0, 0, -1.12]]}, {"site": "F2", "mean": -1.09, "tensor": [[-1.01, 0, 0], [0, -1.18, -0.12], [0, -0.13, -1.07]]}], "infrared_active_frequencies_cm-1": [96, 102, 125, 139, 174, 218, 261, 300, 315, 323, 392, 412, 443, 463], "permittivity_that_each_adds": [0.1, 0.02, 0.56, 1.19, 0.0, 0.01, 0.1, 0.65, 0.31, 0.03, 0.0, 0.2, 0.46, 0.04], "other_optical_frequencies_cm-1": [65, 66, 88, 93, 95, 97, 105, 107, 126, 129, 136, 140, 144, 150, 165, 174, 178, 186, 193, 200, 205, 246, 262, 262, 268, 271, 279, 279, 287, 317, 331, 346, 361, 377, 395, 404, 427, 434, 446, 447, 455, 512, 525, 534], "highest_polar_longitudinal_frequency_cm-1": 535}, "ground_state": {"method": "r²SCAN", "program": "dft", "energy_above_hull_meV_per_atom": 0, "magnetic_order": "none"}, "notes_on_the_results": {"notes": ["Of the 3.68 that the ions add to the mean permittivity, 1.19 comes from the vibration at 139 cm⁻¹ (kinetic energy 49% Rb, 39% F and 11% Mg), 0.65 from that at 300 cm⁻¹ (59% F and 41% Mg) and 0.56 from that at 125 cm⁻¹ (55% Rb, 33% F and 12% Mg). The lowest vibration that adds 0.1 or more is at 96 cm⁻¹ (93% Rb), and adds 0.10. The polar vibrations' mean frequency, weighted by what each adds and taken over inverse squares, is 170 cm⁻¹.", "The lowest optical vibration's kinetic energy is 74% Rb and 20% F, and the highest one's 54% Mg and 45% F.", "The structure's symmetry forbids piezoelectricity."]}, "run_times": {"this_property": ["r²SCAN DFPT Γ-point phonons, permittivity and Born charges with their ground state (30 atoms, 32 k-points, further k-points of its own for the field's response): 47 s on 16 vCPUs (AMD EPYC)."]}}